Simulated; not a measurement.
{"formula": "InNbO4", "space_group": "P2/c", "property": "the elastic constants, and the bulk, shear and Young's moduli", "method": {"name": "small strains, starting from the crystal as relaxed in BLYP", "program": "our DFT code", "run_in": "BLYP", "as_run": ["Our DFT code strained the relaxed crystal, in BLYP."], "in_general": "The cell is strained slightly along each independent direction, its atoms are relaxed, and the elastic constants are read from the stresses, in the ground state's own method and magnetic order. The moduli are Hill's means for a dense polycrystal at 0 K. They say how a perfect crystal gives at first, and nothing of when it yields or breaks. Our DFT code, VASP or ABINIT gives the forces and stresses, and our own scripts fit the constants to them. Outside our DFT code they also relax the atoms, and they correct VASP's stress for its cutoff."}, "notes": ["Our DFT code strained the relaxed crystal, in BLYP."], "structure": {"cell": {"a": 4.93, "b": 5.946, "c": 5.259, "beta": 91.04}, "sites": [["In", "2e", 0, 0.1793, 0.25], ["Nb", "2f", 0.5, 0.6749, 0.25], ["O", "4g", 0.2412, 0.124, 0.6005], ["O", "4g", 0.288, 0.3948, 0.0624]], "relaxed_in": "BLYP", "starting_structure": "a measured one from the Crystallography Open Database"}, "values": {"bulk_modulus_in_GPa": 151, "shear_modulus_in_GPa": 57, "Young's_modulus_in_GPa": 152}, "notes_on_the_results": {"notes": ["Elastic constants in GPa (atoms relaxed under strains of about 1%, x along a and y in the plane of a and b): C₁₁ = 224, C₁₂ = 117, C₁₃ = 124, C₂₂ = 210, C₂₃ = 98.4, C₃₃ = 257, C₄₄ = 63.5, C₅₅ = 80.6, C₆₆ = 37.9, C₁₅ = 3.1, C₂₅ = −3.6, C₃₅ = 13.7, C₄₆ = −11.3.", "A polycrystal, by Hill's mean: bulk modulus 151 GPa, shear modulus 56.9 GPa, Young's modulus 152 GPa, Poisson's ratio 0.33."]}, "run_times": {"this_calculation": ["Our DFT code, BLYP relaxation in a fixed cell for the elastic constants, 5 runs (12 atoms, 120 k-points): from 7 s (2 steps) to 18 s (6 steps) on 4 vCPUs (AMD EPYC), summing to 70 s.", "Our DFT code, BLYP relaxation in a fixed cell for the elastic constants, 4 runs (12 atoms, 120 k-points): from 7 s (6 steps) to 9 s (7 steps) on 16 vCPUs (AMD EPYC), summing to 32 s.", "Together these used 13 vCPU-minutes."]}}